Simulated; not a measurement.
{"formula": "Na2W4O13", "space_group": "C2/m", "property": "Seebeck coefficient against doping and temperature", "of": {"carriers": "electrons"}, "method": {"name": "Boltzmann equation at a constant relaxation time, on HSE06's bands with spin–orbit coupling, as our own script fitted them to its levels and r²SCAN's", "program": "The DFT code and BoltzTraP2 26.3.1", "known_error": "In our only tests with gaps over 1 eV in r²SCAN, on three oxides and TiCoSb, whose gaps reach 2.2 eV, it fell short of all 14 measured coefficients, typically by a third. Our checks add no k-points between the lines that a note describes, so a value can occasionally be off by several times what they show, above all where many bands cross near an edge, as in a supercell."}, "notes": ["Each mass is that of one parabolic band with as many electrons and the same conductivity or Seebeck coefficient.", "While one sign of carrier conducts, the coefficient depends on how the relaxation time changes with energy, and not on its length. The second set of values has scattering in proportion to the density of states, which in doped crystals missed measurements by more, nearly always falling short, and sometimes had the wrong sign.", "The highest power factor is sought among the dopings of 10¹⁷ to 10²¹ per cm³ that give the coefficient the carriers' own sign, and leave the Fermi level within 0.5 eV of the gap.", "Doping only moves the Fermi level in the static crystal's bands, which is crude at 10²¹ per cm³. Phonon drag and polarons are left out, and whether the crystal can be so doped or so heated isn't calculated.", "The remaining notes are on the crystal's structure and ground state.", "The gap in r²SCAN is typically 20 to 30% too narrow, by our tests."], "caution": "Some of these results are doubtful; see the notes after them.", "structure": {"cell": {"a": 16.527, "b": 3.776, "c": 8.414, "beta": 96.15}, "sites": [["Na", "4i", 0.2877, 0, 0.8072], ["W", "4i", 0.0877, 0, 0.8704], ["W", "4i", 0.0984, 0, 0.4759], ["O", "2a", 0, 0, 0], ["O", "4i", -0.0011, 0, 0.6551], ["O", "4i", 0.1526, 0, 0.6937], ["O", "4i", 0.1722, 0, 0.0132], ["O", "4i", 0.1749, 0, 0.3499], ["O", "4i", 0.4057, 0, 0.5028], ["O", "4i", 0.4234, 0, 0.1442]], "relaxed_in": "r²SCAN", "starting_structure": "a calculated one from the Materials Project"}, "values": {"net_doping_per_cm3": [1e+18, 1e+19, 1e+20, 1e+21], "seebeck_coefficient_microvolt_per_K": {"300 K": [-554, -356, -161, -24], "600 K": [-618, -419, -222, -46], "900 K": [-652, -454, -256, -64]}, "seebeck_coefficient_with_scattering_by_density_of_states_microvolt_per_K": {"300 K": [-543, -345, -149, -50], "600 K": [-608, -410, -214, -76], "900 K": [-656, -458, -263, -96]}, "seebeck_coefficient_by_axis_microvolt_per_K": {"best conducting": {"300 K": [-556, -358, -163, -27], "600 K": [-623, -424, -228, -50], "900 K": [-658, -460, -262, -68]}, "second": {"300 K": [-543, -344, -146, 62], "600 K": [-583, -384, -182, 68], "900 K": [-599, -400, -197, 58]}, "third": {"300 K": [null, null, null, null], "600 K": [null, null, null, null], "900 K": [null, null, null, null]}}, "conductivity_over_relaxation_time_1e18_per_ohm_m_s": {"300 K": [0.039, 0.39, 3.8, 29], "600 K": [0.036, 0.36, 3.5, 29], "900 K": [0.034, 0.34, 3.3, 29]}, "conductivity_over_relaxation_time_by_axis_1e18_per_ohm_m_s": {"best conducting": {"300 K": [0.098, 0.98, 9.7, 85], "600 K": [0.094, 0.94, 9.3, 84], "900 K": [0.091, 0.91, 9.0, 83]}, "second": {"300 K": [0.018, 0.17, 1.6, 3.0], "600 K": [0.014, 0.14, 1.3, 3.0], "900 K": [0.011, 0.1, 0.97, 2.7]}, "third": {"300 K": [null, null, null, null], "600 K": [null, null, null, null], "900 K": [null, null, null, null]}}, "fermi_level_above_the_conduction_band_bottom_eV": {"300 K": [-0.11, -0.05, 0.02, 0.25], "600 K": [-0.27, -0.15, -0.01, 0.25], "900 K": [-0.43, -0.25, -0.06, 0.26]}, "conductivity_mass_in_electron_masses": {"300 K": [0.73, 0.73, 0.74, 0.96], "600 K": [0.78, 0.78, 0.8, 0.97], "900 K": [0.83, 0.83, 0.85, 0.99]}, "seebeck_mass_in_electron_masses": {"300 K": [1.6, 1.6, 1.5, 0.8], "600 K": [1.3, 1.3, 1.3, 0.77], "900 K": [1.1, 1.1, 1.1, 0.73]}, "highest_power_factor_over_relaxation_time_1e10_W_per_m_K2_s": {"300 K": 9.8, "600 K": 19, "900 K": 26}, "doping_at_that_power_factor_per_cm3": {"300 K": 9e+19, "600 K": 2e+20, "900 K": 3e+20}, "seebeck_coefficient_at_that_power_factor_microvolt_per_K": {"300 K": -167, "600 K": -171, "900 K": -177}, "gap_of_these_bands_eV": 2.54}, "ground_state": {"method": "r²SCAN", "program": "dft", "energy_above_hull_meV_per_atom": 6, "magnetic_order": "none"}, "notes_on_the_results": {"notes": ["The bands are r²SCAN's, corrected by a fit to HSE06's own levels at 39 k-points. Near the edges the fit misses a point that is left out of it by about 1 meV, on average.", "The bands have a gap of 2.54 eV, against a gap of 1.68 eV in r²SCAN with spin–orbit coupling.", "Within 0.3 eV of their bottom, the conduction bands have minima at Γ (one valley).", "The sums count the calculated bands' states within 1.2 eV of the band edges, with BoltzTraP2's limit on the Fermi function's argument (fd._FD_XMAX) set to 60. For the second set, our script finds the mean squared velocity at each energy in bins of 0.005 meV, on up to eight randomly shifted k-meshes.", "BoltzTraP2 interpolated the bands from 940 k-points that symmetry leaves distinct, and misses further points near the edges by about 1 meV. The crystal's lattice planes lie up to 8.4 Å apart, so each k-point near a band edge was put on a line of 16 across the zone, at right angles to those planes. As a check, the sums were repeated with lines of half as many, and with a Fourier series that is smoother from one line to the next, each time with other random shifts. That changes the given tables of Seebeck coefficients and conductivities by 1% or less, with a coefficient's size taken as at least 86 μV/K and at most 500. The values along an axis are null wherever it conducts under 2% as well as the best, since the fit's errors of a few meV can exceed the bands' own dispersion along it.", "The values without an axis are for grains of all orientations side by side. In so low a symmetry the axes are the conductivity's principal ones, which are found anew at each doping and temperature. It can conduct under 5% as well along the second and along the third as it does at best, so the coefficient there is of little use.", "The remaining notes are on the crystal's structure and ground state.", "The crystal lies 6 meV per atom above another structure of this formula, one from the Materials Project in space group P-1."]}, "run_times": {"this_property": ["r²SCAN+SOC single point with band energies, 8 runs (19 atoms, 36 k-points): from 11 s (bands at 9 k-points) to 39 s (bands at 74 k-points) on 16 vCPUs (AMD EPYC), summing to 3.9 min.", "Gaussian-process model of a hybrid's correction to the bands, 3 runs: 1 to 2 s each on 4 vCPUs (Intel Xeon), summing to 5 s.", "HSE06+SOC single point with band energies, 3 runs (19 atoms, 25 k-points, light settings): from 62 s (bands at 9 k-points) to 64 s (bands at 12 k-points) on 32 vCPUs (AMD EPYC), summing to 3.1 min.", "r²SCAN+SOC single point with band energies, 6 runs (19 atoms, 36 k-points): from 44 s to 84 s (both of those: bands at 86 k-points) on 16 vCPUs (Intel Xeon), summing to 6.5 min.", "BoltzTraP2, band interpolation and Boltzmann transport, 3 runs (19 atoms, 10 bands): from 18 s (732 irreducible k-points) to 23 s (940 irreducible k-points) on 4 vCPUs (AMD EPYC), summing to 62 s.", "BoltzTraP2, band interpolation and search for valleys (19 atoms, 10 bands, 434 irreducible k-points): 4 s on 4 vCPUs (AMD EPYC).", "Together these used 4.5 vCPU-hours."]}}